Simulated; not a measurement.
{"formula": "MgCr2O4", "space_group": "Cmcm", "property": "phonon spectrum", "method": {"name": "harmonic phonons by finite displacements in r²SCAN+U", "program": "The DFT code for the forces and phonopy 4.13 for the interpolation, with our own scripts for the force constants and sums", "known_error": "In our tests of r²SCAN on magnetic insulators, mostly with a U, the highest optical frequency at Γ, without any longitudinal shift, was typically 1% from the measured one and at worst 35% (17 crystals), and the entropy, which lacks the spins' part, up to 22% too low (4)."}, "notes": ["The force constants are from frozen waves at 12 distinct wavevectors, on a superlattice that is at least 9 Å across. One 10.5 Å across wasn't run, since it might have passed our limits on one calculation's memory, time or number of runs.", "Its magnetic state has less symmetry than its space group, as has any distortion that comes with it, which can split modes, and where it makes two kinds of one named point, the softer is listed.", "The LO–TO splitting is from Born charges and ε∞ found by perturbation theory with PBEsol+U, on the crystal as relaxed in PBEsol+U, with a U of 2.8 eV on Cr, so the longitudinal modes and the highest frequency are less sure than the rest.", "The optical frequencies at Γ are without the shift of the longitudinal modes.", "On a superlattice under 10 Å across the displacements may be off by 5% or more, since it has few of the long waves on which they rest.", "The sums over the modes are given whether or not the crystal survives to each temperature, and leave out anharmonicity, thermal expansion and the spins' part.", "An instability between the calculated wavevectors could be missed, as could a weak one to a uniform strain.", "The Debye temperature is that of a Debye spectrum with the same mean frequency, and can lie far from the usual one, which rests on the sound waves.", "The dispersion's lines are in the reciprocal axes of the conventional cell, and run from Γ up to the wave that doubles the primitive cell. A point with * is interpolated, which is least sure for the lowest branches, and can make a real mode imaginary. At ζ = 0 the longitudinal modes have their shift for that direction. On a superlattice under 10 Å across, a low mode with * can be off by half or more, as one was in our test of HfVGe. The moments make some equivalent directions unlike. Each line is only one of those, and its indices don't say which.", "Wavevectors q are in the reciprocal axes of the conventional cell. After ≡ comes the shortest equivalent one.", "The remaining notes are on the crystal's structure and ground state.", "A real form can lie above another if it is made at high pressure or temperature. DFT can also misrank two forms, as r²SCAN puts rutile above anatase, and hcp Co above bcc.", "In our tests on oxides, the gap in r²SCAN with a U missed measured ones by 0.5 eV on average, and was about as often too wide as too narrow.", "r²SCAN+U can choose the wrong magnetic order, or give one to a crystal that really has none."], "caution": "The crystal's structure or ground state is in some doubt; see the notes after the results.", "values": {"has_imaginary_modes": false, "highest_frequency_cm-1": 720, "optical_frequencies_at_gamma_cm-1": [74, 93, 156, 189, 191, 222, 226, 244, 251, 253, 276, 287, 346, 353, 387, 395, 421, 424, 430, 444, 452, 456, 461, 470, 478, 491, 497, 504, 511, 523, 539, 550, 556, 572, 619, 626, 650, 669, 702], "highest_longitudinal_frequency_at_gamma_cm-1": 720, "frequencies_at_zone_boundary_cm-1": {"q = (0, 0, 1/2)": [49, 49, 82, 82, 146, 146, 174, 174, 214, 214, 250, 250, 283, 283, 326, 326, 359, 359, 415, 415, 424, 424, 448, 448, 472, 472, 477, 477, 495, 495, 508, 508, 543, 543, 557, 557, 620, 620, 653, 653, 720, 720], "q = (1/2, 1/2, 0)": [93, 149, 207, 211, 231, 238, 260, 270, 270, 279, 303, 309, 313, 324, 342, 342, 365, 369, 398, 431, 441, 448, 470, 485, 486, 499, 500, 503, 508, 512, 527, 534, 538, 540, 546, 555, 577, 581, 598, 602, 630, 649], "q = (1, 0, 0) ≡ (0, 1, 0)": [110, 136, 146, 161, 164, 179, 185, 189, 191, 212, 213, 225, 245, 266, 291, 301, 310, 373, 382, 422, 426, 428, 459, 462, 470, 472, 472, 473, 483, 484, 500, 503, 525, 533, 540, 562, 632, 641, 679, 687, 693, 718], "q = (1/2, 1/2, 1/2)": [120, 120, 222, 222, 236, 236, 260, 260, 270, 270, 301, 301, 322, 322, 348, 348, 361, 361, 405, 405, 456, 456, 479, 479, 494, 494, 503, 503, 508, 508, 530, 530, 539, 539, 548, 548, 585, 585, 588, 588, 645, 645], "q = (1, 0, 1/2) ≡ (0, 1, 1/2)": [130, 130, 141, 141, 174, 174, 185, 185, 202, 202, 220, 220, 271, 271, 308, 308, 314, 314, 400, 400, 426, 426, 463, 463, 468, 468, 473, 473, 483, 483, 513, 513, 531, 531, 555, 555, 631, 631, 677, 677, 710, 710]}, "dispersion_cm-1": {"(ζ, 0, 0)": {"ζ = 0": [0, 0, 0, 74, 93, 156, 191, 196, 222, 226, 244, 251, 253, 276, 287, 346, 353, 387, 395, 421, 424, 430, 444, 456, 461, 470, 478, 491, 497, 504, 511, 523, 539, 550, 556, 572, 619, 625, 650, 669, 685, 702], "ζ = 1/2*": [92, 150, 204, 217, 230, 244, 247, 263, 275, 292, 295, 312, 319, 328, 331, 337, 360, 375, 404, 426, 441, 448, 484, 486, 490, 490, 497, 502, 513, 520, 521, 523, 540, 544, 547, 551, 564, 581, 598, 600, 636, 653], "ζ = 1": [110, 136, 146, 161, 164, 179, 185, 189, 191, 212, 213, 225, 245, 266, 291, 301, 310, 373, 382, 422, 426, 428, 459, 462, 470, 472, 472, 473, 483, 484, 500, 503, 525, 533, 540, 562, 632, 641, 679, 687, 693, 718]}, "(0, ζ, 0)": {"ζ = 0": [0, 0, 0, 74, 93, 156, 189, 191, 222, 227, 244, 251, 253, 287, 292, 346, 353, 387, 399, 421, 424, 430, 444, 452, 456, 461, 470, 478, 491, 498, 511, 523, 539, 550, 556, 572, 619, 626, 650, 653, 702, 720], "ζ = 1/2*": [84, 88, 119, 131, 154, 154, 173, 176, 192, 226, 234, 239, 252, 262, 281, 335, 349, 375, 396, 423, 424, 429, 451, 456, 459, 464, 475, 478, 489, 492, 501, 525, 526, 539, 541, 570, 617, 654, 662, 663, 698, 719], "ζ = 1": [110, 136, 146, 161, 164, 179, 185, 189, 191, 212, 213, 225, 245, 266, 291, 301, 310, 373, 382, 422, 426, 428, 459, 462, 470, 472, 472, 473, 483, 484, 500, 503, 525, 533, 540, 562, 632, 641, 679, 687, 693, 718]}, "(0, 0, ζ)": {"ζ = 0": [0, 0, 0, 74, 108, 156, 189, 222, 226, 244, 251, 253, 253, 276, 287, 348, 353, 387, 395, 421, 424, 430, 444, 452, 461, 470, 478, 478, 491, 497, 504, 511, 539, 549, 550, 556, 619, 626, 643, 669, 702, 710], "ζ = 1/4*": [25, 44, 67, 75, 104, 162, 185, 200, 212, 233, 249, 252, 269, 279, 306, 339, 356, 372, 405, 422, 422, 428, 446, 451, 466, 472, 476, 479, 492, 496, 505, 510, 540, 547, 552, 557, 619, 624, 646, 661, 712, 714], "ζ = 1/2": [49, 49, 82, 82, 146, 146, 174, 174, 214, 214, 250, 250, 283, 283, 326, 326, 359, 359, 415, 415, 424, 424, 448, 448, 472, 472, 477, 477, 495, 495, 508, 508, 543, 543, 557, 557, 620, 620, 653, 653, 720, 720]}}, "density_of_states": {"bin_width_cm-1": 40, "percent_of_modes": [0, 0, 2, 4, 5, 7, 8, 6, 7, 5, 3, 11, 14, 11, 3, 5, 4, 2]}, "mean_frequency_cm-1": 405, "mean_frequency_by_element_cm-1": {"Mg": 279, "Cr": 322, "O": 479}, "debye_temperature_of_the_mean_frequency_K": 778, "widest_gap_cm-1": 0, "zero_point_energy_meV_per_atom": 75.4, "vibrational_free_energy_meV_per_atom": {"50 K": 75, "100 K": 75, "200 K": 69, "298 K": 58, "600 K": -13, "1000 K": -160}, "vibrational_entropy_J_per_K_mol_atoms": {"50 K": 0.4, "100 K": 2.2, "200 K": 8.3, "298 K": 14.6, "600 K": 29.2, "1000 K": 41.2}, "isochoric_heat_capacity_J_per_K_mol_atoms": {"50 K": 1.1, "100 K": 5.0, "200 K": 13.2, "298 K": 18.0, "600 K": 22.8, "1000 K": 24.2}, "isochoric_specific_heat_at_298_K_J_per_g_K": 0.656, "mean_on_site_force_constant_N_per_m": {"Mg": 134, "Cr": 370, "O": 233}, "rms_displacement_along_one_axis_at_298_K_Å": {"Mg": 0.09, "Cr": 0.053, "O": 0.067}, "rms_displacement_along_one_axis_at_0_K_Å": {"Mg": 0.056, "Cr": 0.035, "O": 0.051}, "rms_displacement_by_axis_at_298_K_Å": {"Mg": {"a": 0.069, "b": 0.072, "c": 0.12}, "Cr": {"a": 0.054, "b": 0.051, "c": 0.054}, "O": {"a": 0.065, "b": 0.064, "c": 0.071}}}, "measured": ["Measured on MgCr2O4 (Fd-3m): heat capacity 30.32 cal/(mol K) (298 K).", "Measured on MgCr2O4 (Fd-3m): heat capacity 127 J/(mol K), or 18.2 J/(K·mol of atoms) (298 K).", "Measured on MgCr2O4 (Fd-3m): heat capacity 126.8 J/(mol K) (298 K).", "Measured on MgCr2O4 (Fd-3m): highest zone-centre phonon 684 cm⁻¹ (single crystal, Raman).", "Measured on MgCr2O4 (cubic, Fd-3m): standard entropy 119 J/(mol K).", "Measured on MgCr2O4 (Fd-3m): standard entropy 16.9 J/(K·mol of atoms) (polycrystal, 298.15 K, low-temperature calorimetry).", "Measured on MgCr2O4 (spinel): standard entropy 118.3 J/(mol K) (298 K, normal spinel, includes magnetic entropy)."], "structure": {"cell": {"a": 2.839, "b": 9.535, "c": 9.691}, "sites": [["Mg", "4c", 0, 0.1121, 0.25], ["Cr", "8f", 0, 0.367, 0.0719], ["O", "4a", 0, 0, 0], ["O", "4c", 0, 0.4617, 0.25], ["O", "8f", 0, 0.2718, 0.6142]], "relaxed_in": "r²SCAN+U (U = 1 eV on Cr)", "starting_structure": "a calculated one from the Materials Project"}, "ground_state": {"method": "r²SCAN+U", "program": "dft", "energy_above_hull_meV_per_atom": 97, "magnetic_order": "antiferromagnetic"}, "notes_on_the_results": {"notes": ["The zone's boundary is listed only where a wave doubles the cell. The softest mode there has 58% of its kinetic energy on Cr and 34% on O, and moves the atoms mostly along a.", "The spectrum has no gap wider than 6 cm⁻¹.", "The forces are those of its calculated antiferromagnetic order at 0 K.", "The remaining notes are on the crystal's structure and ground state.", "The crystal lies 97 meV per atom above another structure of this formula, a measured one (COD 1543900) in space group Fd-3m.", "In rougher runs, whose k-points may differ, another magnetic order lies only 1.0 meV per Cr below the one that is given, and has a gap in r²SCAN+U that is about 0.4 eV narrower."]}, "run_times": {"this_property": ["r²SCAN+U single point, 156 runs (spin-polarised): from 17 s (28 atoms, 96 k-points) to 3.1 min (56 atoms, 48 k-points) on 16 vCPUs, summing to 3.0 h.", "PBEsol+U single point (28 atoms, 40 k-points, spin-polarised): 14 s on 4 vCPUs (AMD EPYC).", "PBEsol+U single point (28 atoms, 168 k-points, spin-polarised): 13 s on 16 vCPUs (AMD EPYC).", "PBEsol+U relaxation (28 atoms, 40 k-points, spin-polarised, 5 steps): 13 s on 16 vCPUs (AMD EPYC).", "PBEsol+U single point with band energies, 3 runs (28 atoms, 168 k-points, spin-polarised): from 23 s (bands at 25 k-points) to 45 s (bands at 109 k-points) on 16 vCPUs (AMD EPYC), summing to 92 s.", "PBEsol+U DFPT permittivity and Born charges with their ground state (28 atoms, 60 k-points, 144-point k-mesh for the field's response in a reduced basis, spin-polarised): 5.5 min on 16 vCPUs (AMD EPYC).", "phonopy, phonon spectrum and thermal properties from given force constants (14 atoms): 5 s on 4 vCPUs (AMD EPYC).", "phonopy, phonon density of states from given force constants (14 atoms): 3 s on 4 vCPUs (AMD EPYC).", "phonopy, phonon dispersion from given force constants (14 atoms): 2 s on 4 vCPUs (AMD EPYC).", "Together these used 51 vCPU-hours."]}}